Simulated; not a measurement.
{"formula": "Rh6Al2B", "space_group": "Fm-3m", "property": "Bader charges", "method": {"name": "r²SCAN, with Bader's analysis of the density", "program": "our DFT code", "known_error": "In our tests on over 100 crystals, our DFT code's and VASP's mean charges of an element differed by 0.01 e in the median, and by about 0.3 e at most, in perchlorates, where our DFT code's match a calculation with all the electrons."}, "notes": ["A Bader charge is not an oxidation state: in a salt it's usually smaller, and in an alloy it also counts how the atoms share the space.", "Our own script averages the atoms' charges, and gives any maximum of the density on a bond between two like atoms of a non-metal or metalloid to those atoms.", "Electrons between the atoms, as in an electride, count as an atom's unless the density has a maximum there."], "values": {"mean_charges_e": {"Rh": -0.67, "Al": 1.86, "B": 0.29}, "mean_basin_volumes_Å3": {"Rh": 16.8, "Al": 6.6, "B": 5.1}}, "structure": {"cell": {"a": 7.804}, "sites": [["Rh", "24e", 0.258, 0, 0], ["Al", "8c", 0.25, 0.25, 0.25], ["B", "4a", 0, 0, 0]], "relaxed_in": "r²SCAN", "starting_structure": "a calculated one from the Alexandria database"}, "ground_state": {"method": "r²SCAN", "program": "our DFT code", "energy_above_hull_meV_per_atom": 68, "magnetic_order": "none"}, "run_times": {"this_property": ["Our DFT code, r²SCAN single point with Bader charges (9 atoms, 9×9×9 k-mesh): 24 s on 4 vCPUs (Intel Xeon)."]}}